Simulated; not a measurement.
{"formula": "SnF4", "space_group": "I4/mmm", "property": "point defect", "of": {"defect": "F vacancy", "site": ["F", "4e", 0, 0, 0.2462]}, "method": {"name": "r²SCAN+rVV10 supercell at one k-point, searched from several starting structures in PBEsol, corrected for its size, and set against HSE06's band edges", "program": "VASP 6.6.1, with our DFT code for the band edges and the permittivity, and pydefect 0.10.1 for the correction", "known_error": "Seven anion vacancies' levels were 0.6 eV from measured ones on average; formation energies were 0.5 eV off for Schottky and Frenkel pairs, nearly all in halides, and a like calculation of neutral oxygen vacancies was 0.8 eV off."}, "notes": ["The remaining notes are on the crystal's structure and ground state.", "The gap of a halide in r²SCAN+rVV10 is typically 25 to 35% too narrow, by our tests."], "caution": "Some of these results are doubtful; see the notes after them.", "values": {"host_band_gap_eV": 5.67, "stable_charges": [1, 0, -1], "transition_levels": [{"charges": "+1/0", "above_valence_band_eV": 4.39, "below_conduction_band_eV": 1.28}, {"charges": "0/-1", "above_valence_band_eV": 4.59, "below_conduction_band_eV": 1.08}], "formation_energy_with_fermi_level_at_valence_band_top_eV": {"+1": -2.98, "0": 1.41, "-1": 6.01}, "formation_energy_with_fermi_level_in_mid_gap_eV": -0.14, "growth_for_these_energies": {"favours_the_defect": "most", "chemical_potentials_from_elements_at_0_K_eV": {"F": -2.79}, "in_equilibrium_with": ["solid SnF₃ (structure by analogy)"]}, "opposite_growth": {"chemical_potentials_from_elements_at_0_K_eV": {"F": -1.09}, "in_equilibrium_with": ["F₂ gas at 1000 K and 1 bar"], "adds_to_formation_energy_eV": 1.7}, "unpaired_electrons": {"+1": 0, "0": 1, "-1": 0}, "capture_of_a_carrier": {"charge_before": 0, "captures": "hole", "zero_phonon_line_eV": 4.39, "relaxation_energy_eV": 1.44, "mean_phonon_energy_meV": 64, "huang_rhys_factor": 22.6, "classical_barrier_to_nonradiative_capture_eV": 1.51, "emission_peak_if_radiative_eV": 2.95, "emission_width_at_300_K_eV": 0.78}}, "structure": {"cell": {"a": 4.062, "c": 7.67}, "sites": [["Sn", "2a", 0, 0, 0], ["F", "4c", 0, 0.5, 0], ["F", "4e", 0, 0, 0.2462]], "relaxed_in": "r²SCAN+rVV10", "starting_structure": "a measured one from the Crystallography Open Database"}, "ground_state": {"method": "r²SCAN+rVV10", "program": "our DFT code", "energy_above_hull_meV_per_atom": 0, "magnetic_order": "none"}, "notes_on_the_results": {"notes": ["Charges from +1 to −1 were calculated, in a supercell of 80 atoms whose images lie 11.2 Å apart. There, at one mean-value k-point, away from Γ, VASP relaxed six defect structures with PBEsol, and then, with r²SCAN+rVV10, the best at each charge that the defect held. A relaxation stops, often at its first step in the second functional, once it is predicted to gain under 4 meV more in the first or 8 meV in the second, and that gain is counted. One that runs out of steps may have up to 50 meV left. The size correction (after Kumagai and Oba) uses a static permittivity of 4.0 to 10.5 by axis. Of two sites it is on the one that is lowest at a charge of +1, by 0.98 eV in PBEsol. Its other charges were started only there, and on another site its levels may differ.", "Aligned by the mean electrostatic potential, HSE06's valence-band top lies 1.13 eV below r²SCAN+rVV10's, and its conduction-band bottom 0.36 eV above r²SCAN+rVV10's, whose gap is 4.18 eV with the supercell's settings. These values leave out spin–orbit coupling, which hardly changes the ground state's gap. Unless it is said below, a deep level stays put while those edges move, so its depth changes by that edge's shift.", "At a charge of +1, its nearest Sn (at first 1.89 Å away) moves about 0.65 Å outwards. At a charge of 0, with one unpaired electron and 48% of the atoms' spin on one Sn, its nearest Sn (at first 1.89 Å away) moves about 0.6 Å outwards. At a charge of −1, its nearest Sn (at first 1.89 Å away) moves about 0.4 Å inwards.", "At a charge of 0 the defect can capture a hole from the valence-band top, which frees 4.39 eV. The atoms then move, by 2.5 amu^½ Å in mass-weighted distance, and give 1.44 eV to phonons, so the emission peaks at 2.95 eV. Of that relaxation, 0.45 eV is the correction for the cell's size, mostly for the ions' polarisation beyond it. The motion and its forces are only those within the cell. By the forces that set off that motion, the phonons' mean energy is 64 meV, and so the Huang–Rhys factor is 23. That makes the band 0.71 eV wide at half its height in the cold, and 0.78 eV at 300 K. The two states' parabolas cross 1.5 eV up, which is the classical barrier to capture without light. Any error in HSE06's gap passes into these energies. Stiff modes rule the phonons' mean energy, so the Huang–Rhys factor is a lower bound. The hole is taken from its band's edge, though by this method it first traps itself in this crystal, by 1.52 eV, which would lower the zero-phonon line by as much. In our tests in GaN, this method's emission peaks were 0.15 to 0.9 eV too low.", "F₂ is taken as no richer than at 1000 K and 1 bar, and all else is at 0 K. With the Fermi level less than 2.98 eV above the valence-band top its energy is below zero, so it would form until it had pushed the Fermi level back.", "The charge 0 is stable by only 0.10 eV, which is within this method's error, so it may not be stable at all. HSE06 often makes so wide a gap too narrow, by a few tenths of an eV or, in the widest, by over 2 eV, so levels may lie further from one edge or both than is given, and one just inside the true gap may be missed. The edges' error also passes into the formation energies of charged states, and of those with a shallow or localised carrier.", "The remaining notes are on the crystal's structure and ground state.", "Learned potentials relaxed some other structures of this formula and put them higher, and DFT didn't calculate them, so one may still be lower."]}, "run_times": {"this_property": ["Our DFT code, r²SCAN single point, 2 runs (5 atoms): 4 s (128 k-points) and 6 s (600 k-points) on 4 vCPUs (AMD EPYC).", "Our DFT code, r²SCAN single point with band energies, 3 runs (5 atoms): from 4 s (7×7×7 k-mesh, bands at 4 k-points) to 7 s (128 k-points, bands at 90 k-points) on 4 vCPUs (AMD EPYC), summing to 16 s.", "Our DFT code, HSE06 single point with band energies (5 atoms, 75 k-points, bands at 1 k-point): 8 s on 16 vCPUs (AMD EPYC).", "Our DFT code, r²SCAN DFPT Γ-point phonons, permittivity and Born charges with their ground state (5 atoms, 128 k-points, further k-points of its own for the field's response): 15 s on 4 vCPUs (AMD EPYC).", "pydefect, finite-size charge corrections, 7 runs: 2 to 3 s each on 4 vCPUs, summing to 18 s.", "Its runs, timed or not, include those on the perfect crystal, and any on an element, but not those behind its hull of competing phases."]}}